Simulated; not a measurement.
{"formula": "Sr3PbF8", "space_group": "I4/mmm", "property": "Bader charges", "method": {"name": "r²SCAN, with Bader's analysis of the density", "program": "our DFT code", "known_error": "In our tests on over 100 crystals, our DFT code's and VASP's mean charges of an element differed by 0.01 e in the median, and by about 0.3 e at most, in perchlorates, where our DFT code's match a calculation with all the electrons."}, "notes": ["A Bader charge is not an oxidation state: in a salt it's usually smaller, and in an alloy it also counts how the atoms share the space.", "Our own script averages the atoms' charges, and gives any maximum of the density on a bond between two like atoms of a non-metal or metalloid to those atoms.", "The values leave out spin–orbit coupling.", "The remaining notes are on the crystal's structure and ground state.", "Without spin–orbit coupling, the gap in r²SCAN of a halide of Tl or Pb is typically about 10% too narrow.", "With spin–orbit coupling a gap in r²SCAN is usually too narrow, so it needn't be nearer the real one than the gap without."], "values": {"mean_charges_e": {"Sr": 1.72, "Pb": 1.61, "F": -0.85}, "mean_basin_volumes_Å3": {"Sr": 16.5, "Pb": 20.7, "F": 15.6}}, "structure": {"cell": {"a": 5.824, "c": 11.646}, "sites": [["Sr", "2a", 0, 0, 0], ["Sr", "4d", 0, 0.5, 0.25], ["Pb", "2b", 0, 0, 0.5], ["F", "16m", 0.247, 0.247, 0.1264]], "relaxed_in": "r²SCAN", "starting_structure": "a calculated one, made by putting other elements into a structure from the Materials Project or the Crystallography Open Database and relaxing it with the learned potential PET-OMat"}, "ground_state": {"method": "r²SCAN", "program": "our DFT code", "energy_above_hull_meV_per_atom": 0, "magnetic_order": "none"}, "run_times": {"this_property": ["Our DFT code, r²SCAN single point with Bader charges (12 atoms, 200 k-points): 14 s on 4 vCPUs (Intel Xeon)."]}}